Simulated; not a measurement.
{"formula": "La6Ge3S14", "space_group": "P3", "property": "Seebeck coefficient against doping and temperature", "of": {"carriers": "electrons"}, "method": {"name": "Boltzmann equation at a constant relaxation time, on r²SCAN's bands with spin–orbit coupling", "program": "The DFT code and BoltzTraP2 26.3.1", "known_error": "In our only tests with gaps over 1 eV in r²SCAN, on three oxides and TiCoSb, whose gaps reach 2.2 eV, it fell short of all 14 measured coefficients, typically by a third. Our checks add no k-points between the lines that a note describes, so a value can occasionally be off by several times what they show, above all where many bands cross near an edge, as in a supercell."}, "notes": ["Each mass is that of one parabolic band with as many electrons and the same conductivity or Seebeck coefficient.", "The values without an axis are for grains of all orientations side by side.", "While one sign of carrier conducts, the coefficient depends on how the relaxation time changes with energy, and not on its length. The second set of values has scattering in proportion to the density of states, which in doped crystals missed measurements by more, nearly always falling short, and sometimes had the wrong sign.", "The highest power factor is sought among the dopings of 10¹⁷ to 10²¹ per cm³ that give the coefficient the carriers' own sign, and leave the Fermi level within 0.5 eV of the gap.", "Doping only moves the Fermi level in the static crystal's bands, which is crude at 10²¹ per cm³. Phonon drag and polarons are left out, and whether the crystal can be so doped or so heated isn't calculated.", "The remaining notes are on the crystal's structure and ground state.", "The gap in r²SCAN is typically 20 to 30% too narrow, by our tests."], "values": {"net_doping_per_cm3": [1e+18, 1e+19, 1e+20, 1e+21], "seebeck_coefficient_microvolt_per_K": {"300 K": [-539, -342, -159, -55], "600 K": [-636, -438, -246, -89], "900 K": [-692, -495, -299, -120]}, "seebeck_coefficient_with_scattering_by_density_of_states_microvolt_per_K": {"300 K": [-484, -289, -117, 36], "600 K": [-578, -380, -188, -14], "900 K": [-632, -434, -238, -54]}, "seebeck_coefficient_by_axis_microvolt_per_K": {"a": {"300 K": [-524, -327, -144, -41], "600 K": [-620, -422, -231, -87], "900 K": [-685, -488, -293, -125]}, "c": {"300 K": [-553, -356, -172, -62], "600 K": [-648, -450, -257, -90], "900 K": [-697, -500, -303, -117]}}, "conductivity_over_relaxation_time_1e18_per_ohm_m_s": {"300 K": [0.028, 0.28, 2.6, 15], "600 K": [0.02, 0.2, 1.9, 12], "900 K": [0.014, 0.14, 1.3, 9.7]}, "conductivity_over_relaxation_time_by_axis_1e18_per_ohm_m_s": {"a": {"300 K": [0.021, 0.2, 1.8, 7.8], "600 K": [0.013, 0.13, 1.2, 6.6], "900 K": [0.0086, 0.085, 0.81, 5.5]}, "c": {"300 K": [0.043, 0.43, 4.2, 30], "600 K": [0.034, 0.34, 3.3, 23], "900 K": [0.025, 0.25, 2.4, 18]}}, "undoped_seebeck_coefficient_microvolt_per_K": {"900 K": -399}, "undoped_seebeck_coefficient_with_scattering_by_density_of_states_microvolt_per_K": {"900 K": -549}, "undoped_seebeck_coefficient_by_axis_microvolt_per_K": {"a": {"900 K": -428}, "c": {"900 K": -379}}, "undoped_conductivity_over_relaxation_time_1e18_per_ohm_m_s": {"900 K": 0.00066}, "undoped_conductivity_over_relaxation_time_by_axis_1e18_per_ohm_m_s": {"a": {"900 K": 0.00039}, "c": {"900 K": 0.0012}}, "undoped_carriers_of_each_sign_per_cm3": {"900 K": 3.3e+16}, "fermi_level_above_the_conduction_band_bottom_eV": {"300 K": [-0.1, -0.04, 0.04, 0.18], "600 K": [-0.26, -0.14, -0.02, 0.15], "900 K": [-0.46, -0.28, -0.1, 0.11]}, "conductivity_mass_in_electron_masses": {"300 K": [1.0, 1.0, 1.1, 1.9], "600 K": [1.4, 1.4, 1.5, 2.3], "900 K": [2.0, 2.0, 2.1, 2.9]}, "seebeck_mass_in_electron_masses": {"300 K": [1.4, 1.4, 1.4, 1.9], "600 K": [1.5, 1.5, 1.5, 1.6], "900 K": [1.6, 1.6, 1.6, 1.5]}, "highest_power_factor_over_relaxation_time_1e10_W_per_m_K2_s": {"300 K": 6.6, "600 K": 13, "900 K": 17}, "doping_at_that_power_factor_per_cm3": {"300 K": 1e+20, "600 K": 3e+20, "900 K": 4e+20}, "seebeck_coefficient_at_that_power_factor_microvolt_per_K": {"300 K": -154, "600 K": -168, "900 K": -182}, "gap_of_these_bands_eV": 1.49}, "structure": {"cell": {"a": 10.438, "c": 5.851}, "sites": [["La", "3d", 0.0226, 0.4564, 0], ["La", "3d", 0.3071, 0.2085, 0.5097], ["Ge", "1a", 0, 0, 0.0945], ["Ge", "1b", "1/3", "2/3", 0.5842], ["Ge", "1c", "2/3", "1/3", 0.2505], ["S", "1a", 0, 0, 0.7214], ["S", "1b", "1/3", "2/3", 0.212], ["S", "3d", 0.0772, 0.2235, 0.2429], ["S", "3d", 0.1879, 0.7442, 0.7357], ["S", "3d", 0.4109, 0.2463, 0.996], ["S", "3d", 0.5046, 0.0837, 0.4834]], "relaxed_in": "r²SCAN", "starting_structure": "a calculated one from the Alexandria database"}, "ground_state": {"method": "r²SCAN", "program": "dft", "energy_above_hull_meV_per_atom": 4, "magnetic_order": "none"}, "notes_on_the_results": {"notes": ["The bands have a gap of 1.49 eV, against a gap of 1.50 eV without spin–orbit coupling. r²SCAN puts empty f bands too low and filled ones too high, so these results would be unreliable if the narrow f bands of La lay near a band edge, which this calculation doesn't tell.", "Within 0.3 eV of their bottom, the conduction bands have minima at a point near k = (0.67, −0.33, 0.02) (2 valleys), at a point near k = (0.04, 0.29, 0.4) (2 valleys, 0.18 eV higher) and at a point near k = (0.33, 0.33, 0.48) (2 valleys, 0.21 eV higher). Here k is in the reciprocal axes of the conventional cell. Valleys with a barrier of under 15 meV between them count as one. Where two bands cross, the interpolation can make the crossing look like a valley.", "The sums count the calculated bands' states within 1.2 eV of the band edges, with BoltzTraP2's limit on the Fermi function's argument (fd._FD_XMAX) set to 60. For the second set, our script finds the mean squared velocity at each energy in bins of 0.005 meV, on up to eight randomly shifted k-meshes.", "BoltzTraP2 interpolated the bands from 397 k-points that symmetry leaves distinct, and misses further points near the edges by about 2 meV. The crystal's lattice planes lie up to 9.0 Å apart, so each k-point near a band edge was put on a line of 16 across the zone, at right angles to those planes. As a check, the sums were repeated with lines of half as many, with other random shifts. That changes the given tables of Seebeck coefficients and conductivities by 1% or less, with a coefficient's size taken as at least 86 μV/K and at most 500.", "The undoped values hang on the gap, and the coefficient above all on the assumption that electrons and holes have the same relaxation time. At 900 K they hold only for a perfect crystal, since a real one's defects can outnumber so few carriers. At 300 and 600 K so few carriers cross the gap that they aren't given."]}, "run_times": {"this_property": ["r²SCAN+SOC single point with band energies, 2 runs (23 atoms, 24 k-points): 69 s (bands at 22 k-points) and 5.0 min (bands at 97 k-points) on 16 vCPUs (Intel Xeon).", "r²SCAN+SOC single point with band energies, 2 runs (23 atoms, 24 k-points, bands at 162 k-points): 5.9 to 6.5 min each on 16 vCPUs (Intel Xeon).", "BoltzTraP2, band interpolation and Boltzmann transport, 2 runs (23 atoms, 46 bands): 35 s (129 irreducible k-points) and 40 s (397 irreducible k-points) on 4 vCPUs (AMD EPYC).", "BoltzTraP2, band interpolation and search for valleys (23 atoms, 46 bands, 79 irreducible k-points): 2 s on 4 vCPUs (AMD EPYC).", "Together these used 5.0 vCPU-hours."]}}